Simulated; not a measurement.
{"formula": "HgZnS2", "space_group": "Pmn2_1", "property": "point defect", "of": {"defect": "Li on Zn's site"}, "method": {"name": "r²SCAN supercell at one k-point, searched from several starting structures in PBEsol, corrected for its size, and set against HSE06's band edges", "program": "VASP 6.6.1, with our DFT code for the band edges and the permittivity, and pydefect 0.10.1 for the correction", "known_error": "Twenty-four acceptors' levels were 0.26 eV from measured ones on average, and mostly too deep; formation energies were 0.5 eV off for Schottky and Frenkel pairs, nearly all in halides, and a like calculation of neutral oxygen vacancies was 0.8 eV off."}, "notes": ["Charges from +3 to −1 were calculated, in a supercell of 48 atoms whose images lie 9.6 Å apart. There, at one mean-value k-point, away from Γ, VASP relaxed 15 defect structures with PBEsol, and then, with r²SCAN, the best at each charge that the defect held. A relaxation stops, often at its first step in the second functional, once it is predicted to gain under 4 meV more in the first or 8 meV in the second, and that gain is counted. One that runs out of steps may have up to 50 meV left. The size correction (after Kumagai and Oba) uses a static permittivity of 12.1 to 14.9 by axis.", "Only the nearest neighbours are listed, so longer bonds may be left out."], "caution": "Some of these results are doubtful; see the notes after them.", "values": {"host_band_gap_eV": 1.49, "stable_charges": [0, -1], "transition_levels": [{"charges": "0/-1", "above_valence_band_eV": 0.03, "below_conduction_band_eV": 1.46, "kind": "shallow acceptor"}], "formation_energy_with_fermi_level_at_valence_band_top_eV": {"+1": 1.27, "0": 0.74, "-1": 0.77}, "formation_energy_with_fermi_level_in_mid_gap_eV": 0.02, "growth_for_these_energies": {"favours_the_defect": "most", "chemical_potentials_from_elements_at_0_K_eV": {"Li": -2.27, "Zn": -1.96}, "in_equilibrium_with": ["the phases into which the crystal would decompose, in its place", "elemental S", "solid ZnS from the Materials Project", "solid Li₂S from the Materials Project"]}}, "structure": {"cell": {"a": 3.957, "b": 7.012, "c": 6.495}, "sites": [["Hg", "2a", 0, 0.1002, 0], ["Zn", "2a", 0, 0.4212, 0.4962], ["S", "2a", 0, 0.1066, 0.6062], ["S", "2a", 0, 0.4409, 0.1331]], "relaxed_in": "r²SCAN", "starting_structure": "a calculated one from the Alexandria database"}, "ground_state": {"method": "r²SCAN", "program": "our DFT code", "energy_above_hull_meV_per_atom": 39, "magnetic_order": "none"}, "notes_on_the_results": {"notes": ["Aligned by the mean electrostatic potential, HSE06's valence-band top lies 0.37 eV below r²SCAN's, and its conduction-band bottom 0.24 eV above r²SCAN's, whose gap is 0.89 eV with the supercell's settings. These values leave out spin–orbit coupling, which hardly changes the ground state's gap. Unless it is said below, a deep level stays put while those edges move, so its depth changes by that edge's shift.", "The level (0/−1) is shallow: no deeper state of its hole was found by a search that began in PBEsol, and a hydrogen-like model with a calculated band mass of 0.41 free-electron masses binds it by roughly 0.03 eV. No positive state was found to be stable in the gap (though the crossing (+1/−1) lies only 0.25 eV inside the valence band).", "At a charge of −1, it has 4 S at 2.37 to 2.44 Å, where Zn had 4 S at 2.32 to 2.37 Å.", "At a charge of +1 it or the atoms near it can rearrange, but the best such structure that was found misses being stable by 0.53 eV where it comes nearest: it has 4 S at 2.28 to 2.42 Å, where Zn had 4 S at 2.32 to 2.37 Å, and lies 0.7 Å off the site, and one S atom has moved 1.2 Å off its site, and two S have formed a bond of 2.09 Å.", "These energies put the crystal 39 meV per atom above its competing phases of other formulas, so it is taken as level with them, which narrows the chemical potentials' range or fixes them.", "With the Fermi level at the valence-band top, the formation energy is 2.34 eV at a charge of +3 and 1.30 eV at +2. By these runs those charges are never stable, and in a larger cell the defect may not keep them.", "With the Fermi level less than 0.73 eV below the conduction-band bottom its energy is below zero, so it would form until it had pushed the Fermi level back.", "The remaining notes are on the crystal's structure and ground state.", "Another structure of this formula, one built by analogy in space group P-4m2, lies 5 meV per atom below the crystal.", "Without spin–orbit coupling, a narrow gap in r²SCAN of a compound of Sb, Te, Hg or Tl can be too wide as well as too narrow."]}, "run_times": {"this_property": ["Our DFT code, r²SCAN single point (8 atoms, 54 k-points): 9 s on 4 vCPUs (Intel Xeon).", "Our DFT code, HSE06 single point (8 atoms, 108 k-points): 96 s on 16 vCPUs (Intel Xeon).", "Our DFT code, r²SCAN single point with band energies (8 atoms, 108 k-points, bands at 4 k-points): 12 s on 4 vCPUs (Intel Xeon).", "Our DFT code, r²SCAN DFPT Γ-point phonons, permittivity and Born charges with their ground state (8 atoms, 128 k-points, further k-points of its own for the field's response): 47 s on 16 vCPUs (Intel Xeon).", "pydefect, finite-size charge corrections, 16 runs: 2 s each on 4 vCPUs (Intel Xeon), summing to 32 s.", "Its runs, timed or not, include those on the perfect crystal, and any on an element, but not those behind its hull of competing phases."]}}